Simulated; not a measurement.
{"formula": "BaEr2NiO5", "space_group": "Immm", "property": "magnetic ordering temperature, exchange couplings and magnons", "method": {"name": "r²SCAN linear response, with a classical Monte Carlo", "program": "Our DFT code and UppASD 6.0.2", "known_error": "On insulators it came within a fifth of the measured ordering temperature for 10 of 16 in our first test, but within a quarter for only 3 of 11 in a second, where it gave 0.5 to 5 times the measured one."}, "notes": ["The spins are turned slightly, with all the electrons free to relax, and the energy is mapped on E = −Σ J e·e over pairs of unit vectors, so a positive J favours parallel spins.", "The response is on a k-mesh of 84 points, with 192 empty bands and a smearing of 0.05 eV.", "The response leaves out the U with which the crystal was relaxed.", "The Curie–Weiss temperature is much rougher than an ordering temperature, and can have the wrong sign where couplings compete.", "A coupling's neighbours are the number of such pairs that an atom of its first site has, on average.", "With the same couplings, quantum spins S would have mean-field and Curie–Weiss temperatures (S + 1)/S times as large as these classical ones.", "For Cr, Mn, Fe and Ni, r²SCAN's couplings are about 1.1 to 1.7 times too strong (judging by Alaei et al., arXiv:2504.15764). Classical spins order too low, which partly hides that in the temperature.", "The remaining notes are on the crystal's structure and ground state.", "Er is calculated as trivalent, with its 4f electrons held in the core, so their moment and levels are left out. Its PAW file is pslibrary's, regenerated with an added f projector that was set by agreement with VASP.", "In our tests on oxides of divalent Mn or Ni, the gap in r²SCAN with a U was mostly too narrow, by up to 1.8 eV.", "r²SCAN+U can choose the wrong magnetic order, or give one to a crystal that really has none."], "caution": "Some of these results are doubtful; see the notes after them.", "values": {"neel_temperature_without_4f_moments_K": null, "mean_field_temperature_without_4f_moments_K": 278, "curie_weiss_temperature_without_4f_moments_K": -263, "model_keeps_the_order": true, "magnon_bandwidth_meV": 79, "fastest_magnon_speed_km_per_s": 45, "mean_spins_with_what_they_induce_μB": {"Ni": 1.9}, "chief_couplings": [{"pair": "Ni–Ni", "distance_Å": 3.75, "neighbours": 2, "spins": "opposed", "J_meV": -34.5}, {"pair": "Ni–Ni", "distance_Å": 6.58, "neighbours": 8, "spins": "half opposed", "J_meV": -0.16}, {"pair": "Ni–Ni", "distance_Å": 7.5, "neighbours": 2, "spins": "parallel", "J_meV": 1.4}]}, "structure": {"cell": {"a": 3.748, "b": 5.708, "c": 11.239}, "sites": [["Ba", "2a", 0, 0, 0], ["Er", "4j", 0.5, 0, 0.297], ["Ni", "2c", 0.5, 0.5, 0], ["O", "2d", 0.5, 0, 0.5], ["O", "8l", 0, 0.2395, 0.3491]], "relaxed_in": "r²SCAN+U (U = 2.4 eV on Ni)", "starting_structure": "a measured one from the Crystallography Open Database"}, "measured": ["The measured magnetic order is antiferromagnetic, by neutron diffraction, at low temperature (quoted by Basu et al., arXiv:1406.6032, 2014). The calculation holds the 4f electrons of Er in the core, and so leaves out their moments.", "The measured Néel temperature is 32 K, from the heat capacity, on a polycrystal (Basu et al., Scientific Reports, 2014). The calculation holds the 4f electrons of Er in the core, and so leaves out their moments.", "A real order can be non-collinear, or repeat over a longer distance than any of the few arrangements that are calculated."], "ground_state": {"method": "r²SCAN+U", "program": "our DFT code", "energy_above_hull_meV_per_atom": 12, "magnetic_order_without_4f_moments": "antiferromagnetic"}, "notes_on_the_results": {"notes": ["In this calculation it is an insulator. The 4f spins of Er are left out, since those electrons are held in the core. So these results are for the other spins alone. In the real crystal the 4f spins couple to those, which can change the order, its temperature and its magnons, most where the other spins' own couplings are weak.", "All of one atom's couplings add up to: Ni +71.9 meV. In such a sum each counts as positive where it favours this order. The model fades them out between 7 and 14 Å, and each sum is of the faded ones, though the chief couplings are given whole. In the model, parallel spins lie 70 meV per spin above this order, with the structure held.", "This order isn't quite stable in the model, but cooling it in UppASD finds nothing that is lower by a thousandth of its energy.", "In a classical Monte Carlo (UppASD) it orders at 6.0 K, against 278 K in mean field. Its couplings of over a twentieth of the strongest join the spins only into chains. The Monte Carlo's figure then rests on what little holds the order together, and on the shape of the sample that was simulated, so it isn't given as a value. Whether and where the real crystal orders would also depend on quantum fluctuations and on the anisotropy, which is left out.", "The magnons are from linear spin-wave theory without anisotropy. The long waves' speed in the slowest direction couldn't be settled."]}, "run_times": {"this_property": ["Our DFT code, r²SCAN single point (18 atoms, 4×4×4 k-mesh, spin-polarised, light settings): 14 s on 16 vCPUs (AMD EPYC).", "Our DFT code, r²SCAN single point with exchange couplings (18 atoms, 84 k-points, spin-polarised): 2.6 min on 16 vCPUs (AMD EPYC).", "UppASD, classical Heisenberg Monte Carlo temperature scan with the model's ground state and spin waves (2 spins and 100 couplings per cell, supercells of some thousands of spins): 30 s on 16 vCPUs (AMD EPYC).", "Together these used 54 vCPU-minutes."]}}